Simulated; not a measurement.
{"series": "P(CH3)3*, on the clean faces of conductors", "what_changes": "the face", "about": "These values are gathered from the members' own records, and the series may have further members that aren't given here. A pair of members is compared in the methods that have both. The methods disagree on it if two put it in opposite orders, each by more than any stated margin, and it's otherwise too close to tell if one is within that margin. Signs are counted likewise. A percentage is null where the mean size is within the margin. Agreement between methods doesn't show that they're right.", "quantities": [{"quantity": "the energy of P(CH3)3(g) → P(CH3)3*, in eV", "methods_and_checks": ["Plane-wave PAW DFT. rev-vdW-DF2 made the structures and vibrations, from starts that learned potentials proposed, and r²SCAN+rVV10, optB88-vdW and RPBE are single points on those structures. optB88-vdW is close kin to rev-vdW-DF2, so their agreement shows little, and RPBE has no dispersion, so it binds large fragments too weakly. A star marks what is adsorbed. Each fragment is alone in its cell on a clean face, where a film that grows is crowded and rough. Energies are electronic, with no zero-point energy unless they say so. Against 9 binding energies of H, O and small molecules on Ru, Rh and Ir, derived from measurements, the mean absolute error was 0.33 eV (29% of the mean size) in rev-vdW-DF2, 0.49 (43%) in r²SCAN+rVV10, 0.33 (29%) in optB88-vdW and 0.29 (25%) in RPBE. In rev-vdW-DF2, all of them were too strong. RPBE's error is mostly that of NH₃ and two alkanes, which it binds too weakly or not at all. In rev-vdW-DF2, 7 differences between them of over 0.2 eV (0.61 on average) were 25% off, and 100% had the right sign. So rev-vdW-DF2 missed our pass mark (0.2 eV and 25%, with differences under 50% off and 85% right in sign). Trends between faces are barely tested. No measured case had a halogen, a precursor or a large ligand, or was on Mo or a compound."], "members": [{"member": "Cu(111)", "rev-vdW-DF2": -1.46, "r²SCAN+rVV10": -1.77, "optB88-vdW": -1.51, "RPBE": -0.48}, {"member": "η₂-CuAl(001)", "rev-vdW-DF2": -1.37, "r²SCAN+rVV10": -1.52, "optB88-vdW": -1.42, "RPBE": -0.62}, {"member": "θ-CuAl₂(001)", "rev-vdW-DF2": -1.19, "r²SCAN+rVV10": -1.32, "optB88-vdW": -1.22, "RPBE": -0.5}, {"member": "θ-CuAl₂(101)", "rev-vdW-DF2": -1.22, "r²SCAN+rVV10": -1.46, "optB88-vdW": -1.22, "RPBE": -0.47}], "agreement": {"margin": 0.05, "all methods but RPBE": {"on_each_member's_sign": {"agree": 4, "disagree": 0}, "on_each_pair's_order": {"agree": 5, "disagree": 0, "too_close_to_tell": 1}}, "all methods": {"on_each_member's_sign": {"agree": 4, "disagree": 0}, "on_each_pair's_order": {"agree": 2, "disagree": 1, "too_close_to_tell": 3}}, "r²SCAN+rVV10 against rev-vdW-DF2": {"on_each_member's_sign": {"agree": 4, "disagree": 0}, "on_each_pair's_order": {"agree": 5, "disagree": 0, "too_close_to_tell": 1}, "mean_difference": -0.208, "mean_absolute_difference_as_percent_of_the_mean_size": 15.8, "mean_absolute_difference_in_changes_between_members_as_percent_of_their_mean_size": 65.6}, "optB88-vdW against rev-vdW-DF2": {"on_each_member's_sign": {"agree": 4, "disagree": 0}, "on_each_pair's_order": {"agree": 5, "disagree": 0, "too_close_to_tell": 1}, "mean_difference": -0.0325, "mean_absolute_difference_as_percent_of_the_mean_size": 2.5, "mean_absolute_difference_in_changes_between_members_as_percent_of_their_mean_size": 17.7}, "RPBE against rev-vdW-DF2": {"on_each_member's_sign": {"agree": 4, "disagree": 0}, "on_each_pair's_order": {"agree": 2, "disagree": 1, "too_close_to_tell": 3}, "mean_difference": 0.792, "mean_absolute_difference_as_percent_of_the_mean_size": 60.5, "mean_absolute_difference_in_changes_between_members_as_percent_of_their_mean_size": 90.6}}}]}